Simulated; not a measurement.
{"formula": "ThNBr", "space_group": "P4/nmm", "property": "point defect", "of": {"defect": "C on N's site"}, "method": {"name": "DD-RSH-CAM supercell at one k-point, with the atoms held where r²SCAN+rVV10 left them after a search in PBEsol, and corrected for its size", "program": "VASP 6.6.1, with our DFT code for the band gap and the permittivities, and pydefect 0.10.1 for the correction", "known_error": "Four deep acceptors' levels were 0.4 to 1.2 eV deeper than measured."}, "notes": ["Charges from +3 to −1 were calculated, in a supercell of 48 atoms whose images lie 11.2 Å apart. There, at one mean-value k-point, away from Γ, VASP relaxed 17 defect structures with PBEsol, and then, with r²SCAN+rVV10, the best at each charge that the defect held. A relaxation stops, often at its first step in the second functional, once it is predicted to gain under 4 meV more in the first or 8 meV in the second, and that gain is counted. One that runs out of steps may have up to 50 meV left. The size correction (after Kumagai and Oba) uses a static permittivity of 11 to 25 by axis.", "The remaining notes are on the crystal's structure and ground state.", "The gap in r²SCAN+rVV10 is typically 20 to 30% too narrow, by our tests."], "caution": "Some of these results are doubtful; see the notes after them.", "structure": {"origin_choice": 2, "cell": {"a": 4.093, "c": 7.585}, "sites": [["Th", "2c", 0.25, 0.25, 0.1514], ["N", "2a", 0.75, 0.25, 0], ["Br", "2c", 0.25, 0.25, 0.6334]], "relaxed_in": "r²SCAN+rVV10", "starting_structure": "a calculated one from the Materials Project"}, "values": {"host_band_gap_eV": 4.15, "stable_charges": [3, -1], "further_charges_may_be_stable": true, "transition_levels": [{"charges": "+3/-1", "above_valence_band_eV": 1.91, "below_conduction_band_eV": 2.24}]}, "ground_state": {"method": "r²SCAN+rVV10", "program": "our DFT code", "energy_above_hull_meV_per_atom": 0, "magnetic_order": "none"}, "notes_on_the_results": {"notes": ["VASP then ran DD-RSH-CAM on six of the defect's structures and on the perfect cell, with the atoms held. Those are the states that were stable in r²SCAN or might become so, and the hybrid hasn't tested any other charge. The valence-band top is the perfect cell's highest level, moved by r²SCAN's step from its k-point to the true top, and the gap of 4.2 eV is DD-RSH-CAM's by our DFT code. These values leave out spin–orbit coupling, which hardly changes the ground state's gap. DD-RSH-CAM's share of exact exchange falls from 100% at short range to 17% at long range, which is the inverse of the crystal's electronic permittivity, and is half way between at 0.4 Å. Where a band edge is made of f levels, DD-RSH-CAM's gap can be far too wide. In our tests of CeO₂ and ThO₂, whose f shells are empty, it is 5.0 and 7.3 eV, where HSE06 gives 3.6 and 6.1.", "As the Fermi level rises through the gap, the defect's charge goes from +3 to −1. (+3/−1) lies 1.91 eV above the valence-band top and 2.24 eV below the conduction-band bottom. It takes more than one electron at once (negative U), and there the charge +2 lies 0.27 eV higher, +1 lies 0.96 eV higher and 0 lies 0.32 eV higher.", "Counting from the valence-band top, the study from r²SCAN+rVV10's energies, in HSE06's gap of 3.6 eV, has (+3/−1) at 1.58 eV. That puts (+3/−1) 2.05 eV below HSE06's conduction-band bottom.", "At a charge of −1, it has 4 Th at 2.34 Å, where N had 4 Th at 2.35 Å. At a charge of +3, it has 1 N at 1.32 Å and 2 Th at 2.45 Å, where N had 4 Th at 2.35 Å (of which 2 Th are now 2.87 Å away), and lies 0.7 Å off the site, and one N atom has moved 0.9 Å towards the defect's site.", "At a charge of +3, DD-RSH-CAM leaves a force of 1.0 eV/Å, net of any in the perfect cell, on an atom, so that state might gain up to some tenths of an eV by relaxing.", "Much of the conduction-band bottom lies on Th, whose 5f levels r²SCAN+rVV10 misplaces, so the defect's levels are less sure than usual.", "No charge more positive than +3 was calculated, though it may reach one, so a level may be missing. Only the nearest neighbours are listed, so longer bonds may be left out.", "The remaining notes are on the crystal's structure and ground state.", "The crystal's strongest bonds, judged by their lengths, formed layers before its relaxation, and now form a three-dimensional network."]}, "run_times": {"this_property": ["Our DFT code, r²SCAN DFPT permittivity and Born charges with their ground state (6 atoms, 64 k-points, further k-points of its own for the field's response): 13 s on 4 vCPUs (AMD EPYC).", "Our DFT code, RPA@r²SCAN dielectric matrix at one q-point with its ground state (6 atoms, 4 k-points, 1,141 empty bands, 150 eV screening cutoff): 7 s on 16 vCPUs (AMD EPYC).", "Our DFT code, DD-RSH-CAM single point (6 atoms, 64 k-points): 17 s on 16 vCPUs (AMD EPYC).", "Our DFT code, DD-RSH-CAM's screened stand-in single point with band energies (6 atoms, 64 k-points, bands at 1 k-point): 21 s on 16 vCPUs (AMD EPYC).", "Our DFT code, r²SCAN single point, 2 runs (6 atoms): 5 s (64 k-points) and 7 s (294 k-points) on 4 vCPUs (AMD EPYC).", "Our DFT code, r²SCAN single point with band energies, 2 runs (6 atoms, 64 k-points): 6 s (bands at 10 k-points) and 8 s (bands at 67 k-points) on 4 vCPUs (AMD EPYC).", "Our DFT code, HSE06 single point with band energies (6 atoms, 64 k-points, bands at 1 k-point): 24 s on 16 vCPUs (AMD EPYC).", "Our DFT code, r²SCAN single point with band energies (6 atoms, 144 k-points, bands at 4 k-points): 8 s on 4 vCPUs (AMD EPYC).", "Our DFT code, r²SCAN DFPT Γ-point phonons, permittivity and Born charges with their ground state (6 atoms, 64 k-points, further k-points of its own for the field's response): 33 s on 4 vCPUs (AMD EPYC).", "pydefect, finite-size charge corrections, 28 runs: 1 to 3 s each on 4 vCPUs, summing to 60 s.", "Its runs, timed or not, include those on the perfect crystal, and the semilocal search for the defect's structures."]}}